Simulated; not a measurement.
{"formula": "ScCo4Zn8", "space_group": "I4/mmm", "property": "Bader charges", "method": {"name": "r²SCAN, with Bader's analysis of the density", "program": "our DFT code", "known_error": "In our tests on over 100 crystals, our DFT code's and VASP's mean charges of an element differed by 0.01 e in the median, and by about 0.3 e at most, in perchlorates, where our DFT code's match a calculation with all the electrons."}, "notes": ["Sites are numbered by element in the order of the structure's list, and are given only where an element's atoms differ by 0.05 e or more.", "A Bader charge is not an oxidation state: in a salt it's usually smaller, and in an alloy it also counts how the atoms share the space.", "Our own script averages the atoms' charges, and gives any maximum of the density on a bond between two like atoms of a non-metal or metalloid to those atoms.", "Electrons between the atoms, as in an electride, count as an atom's unless the density has a maximum there.", "The remaining notes are on the crystal's structure and ground state.", "r²SCAN puts the magnetic metals Cr, Fe and Co too low in energy beside many of their compounds, so one that has been made can seem unstable, most of all where that element is among its competing phases.", "r²SCAN can give a metal moments that are too large, or that the real one lacks, and can choose the wrong order."], "structure": {"cell": {"a": 8.533, "c": 4.857}, "sites": [["Sc", "2a", 0, 0, 0], ["Co", "8f", 0.25, 0.25, 0.25], ["Zn", "8i", 0.3352, 0, 0], ["Zn", "8j", 0.2789, 0.5, 0]], "relaxed_in": "r²SCAN", "starting_structure": "a calculated one from the Alexandria database"}, "values": {"mean_charges_e": {"Sc": 1.61, "Co": -0.31, "Zn": -0.05}, "charges_of_unlike_sites_e": {"Zn1": 0.0, "Zn2": -0.09}, "mean_basin_volumes_Å3": {"Sc": 11.7, "Co": 13.2, "Zn": 14.1}}, "ground_state": {"method": "r²SCAN", "program": "our DFT code", "energy_above_hull_meV_per_atom": 8, "magnetic_order": "ferromagnetic"}, "run_times": {"this_property": ["Our DFT code, r²SCAN single point with Bader charges (13 atoms, 640 k-points, spin-polarised): 43 s on 16 vCPUs (AMD EPYC)."]}}